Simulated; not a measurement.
{"formula": "K3Li2F7", "space_group": "P2/m", "property": "orbital make-up of the electronic states", "method": {"name": "r²SCAN, with Löwdin's projections of the states", "program": "our DFT code", "known_error": "In our tests on 61 crystals, our DFT code and VASP agreed within 0.05 eV on a centre and 1 point on a share nine times in ten, but another choice of orbitals often changes a share by 10 to 60% of itself, and typically moves a centre by 0.1 eV, or by 0.3 for an early metal's d and 0.7 for a metal's p."}, "notes": ["Our DFT code projects the states on free atoms' orbitals, made orthogonal by Löwdin's method, and our own script averages over energy, so counts and shares are approximate.", "A shell's centre is the mean energy of the middle 80% of its filled states, over all its element's atoms, and its marks are the means around their 10% and 90% points. Its count includes its share of the bonds, so a formally empty shell has one too.", "What a shell has below the lowest energy that is counted, as in the 2s bands of N, O and F, is left out, so its count can be short.", "Energies are from the Fermi level, and states are counted down to −12 eV, or −17 for K 3p. A shell may have gaps between its marks, so its centre is a mean and needn't be a level. Weight in a distant band can pull a mark far out, and the centre too.", "Densities of states are of both spins, and are converged to about 5%, except beside narrow peaks and in dips. Those at the Fermi level are averaged over about 0.1 eV, so beside a steep edge they take in its tail.", "The empty d shell of K isn't projected on, though those of Ca, Sr and Ba are. So the other atoms' figures take in part of that weight, and can read up to about a fifth higher than they would beside one of those three.", "The rest of the states lies in shells that aren't named, such as most elements' outer s, or in no orbital, as between the atoms. Most metals' empty p shells aren't projected on, so their neighbours' counts and shares take in part of that weight.", "The remaining notes are on the crystal's structure and ground state.", "r²SCAN can give a metal moments that are too large, or that the real one lacks, and can choose the wrong order."], "caution": "The crystal's structure or ground state is in some doubt; see the notes after the results.", "structure": {"cell": {"a": 3.9, "b": 3.698, "c": 11.464, "beta": 97.54}, "sites": [["K", "1a", 0, 0, 0], ["K", "2m", 0.147, 0, 0.3607], ["Li", "2n", 0.437, 0.5, 0.8387], ["F", "1e", 0.5, 0.5, 0], ["F", "2m", 0.4181, 0, 0.7954], ["F", "2n", 0.0755, 0.5, 0.1955], ["F", "2n", 0.3451, 0.5, 0.5606]], "relaxed_in": "r²SCAN", "starting_structure": "a calculated one from the Alexandria database"}, "values": {"filled_shells": {"K 3p": {"electrons_per_atom": 6.0, "centre_eV": -9.84, "lower_mark_eV": -10.2, "upper_mark_eV": -9.3}, "F 2p": {"electrons_per_atom": 5.6, "centre_eV": -1.48, "lower_mark_eV": -2.7, "upper_mark_eV": -0.4}}, "states_at_the_fermi_level_per_eV_per_atom": 0.39, "mean_states_per_eV_per_atom_in_ranges_from_the_fermi_level": {"−1.5 to 0 eV": 1.15, "−0.3 to 0 eV": 0.82, "0 to 0.3 eV": 0.24, "0 to 1.5 eV": 0.11}, "shares_at_the_fermi_level_percent": {"F 2p": 99, "the rest": 1}, "states_at_the_fermi_level_per_eV_per_atom_of_its_element": {"F 2p": 0.66}}, "ground_state": {"method": "r²SCAN", "program": "our DFT code", "energy_above_hull_meV_per_atom": 41, "magnetic_order": "ferromagnetic", "kind_of_order_is_decided_in_this_method": false}, "notes_on_the_results": {"notes": ["Within 1.5 eV of the Fermi level the density of states, per eV and atom and averaged over about 0.1 eV, is highest (1.73) at the lower end of that range. Unaveraged, it is under 0.002, as in a gap or a very light band, from about +0.43 to +1.23 eV.", "The remaining notes are on the crystal's structure and ground state.", "The crystal's relaxation began in space group Cmmm with 12 atoms in the primitive cell, and didn't keep that symmetry.", "Started from a learned potential's guess instead, DFT relaxes the crystal into another form, with space group C2/m and 13.89 Å³ per atom, which is 7 meV per atom lower, and which the energy above the hull doesn't count.", "The magnetic order is undecided, since an order that lay near or below parallel spins in rougher runs has no final run on this structure.", "The ground state's Fermi level lies about 0.4 eV below a gap of about 0.8 eV, with 1 hole between them for every 12 atoms. The crystal's carriers and moments are those of holes in its anions' p bands. A functional without exact exchange spreads such holes too far, and so can a hybrid on the same symmetric structure. A real crystal would probably trap them, on single anions or in bonds between two, and not be a magnetic metal."]}, "run_times": {"this_property": ["Our DFT code, r²SCAN single point with density of states (24 atoms, 147 k-points, 864-point k-mesh for the density of states, spin-polarised): 3.1 min on 16 vCPUs (Intel Xeon)."]}}